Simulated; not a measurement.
{"formula": "K2Pt(PO4)2", "space_group": "P-3", "property": "effective masses", "method": {"name": "r²SCAN without spin–orbit coupling or phonons, as the bare bands' conductivity masses, averaged over each edge's carriers at 300 K", "program": "The DFT code and BoltzTraP2 26.3.1"}, "notes": ["A carrier's mass is the harmonic mean over directions.", "The distance to the next band is the least at one k-point, among the states within 0.1 eV of the edge.", "Values are capped at 50 mₑ. A heavier mass is only rough, and the interpolation's noise can make it far too light.", "Coordinates of k are in the reciprocal axes of the conventional cell.", "The remaining notes are on the crystal's structure and ground state.", "In our tests on compounds of Rh, Ir, Pd, Pt or Au with oxygen or a halogen, the gap in r²SCAN was typically 30 to 50% narrower than HSE06's, which may itself be too wide."], "caution": "Some of these results are doubtful; see the notes after them.", "structure": {"cell": {"a": 4.865, "c": 9.164}, "sites": [["K", "2d", "1/3", "2/3", 0.3597], ["Pt", "1a", 0, 0, 0], ["P", "2d", "1/3", "2/3", 0.818], ["O", "2d", "1/3", "2/3", 0.6521], ["O", "6g", 0.0446, 0.3496, 0.8696]], "relaxed_in": "r²SCAN", "starting_structure": "a calculated one, made by putting other elements into a structure from the Materials Project or the Crystallography Open Database and relaxing it with the learned potential PET-OMat"}, "values": {"electron_mass_mₑ": 20, "electron_masses_by_direction_mₑ": {"in the ab plane": 14, "along c": "over 50"}, "electron_density_of_states_mass_mₑ": 34, "effective_density_of_conduction_states_at_300_K_per_cm3": 4.9e+21, "conduction_bottom_at": "near k = (0.24, −0.09, 0.37)", "distance_to_the_next_conduction_band_eV": 0.0, "hole_mass_mₑ": 11, "hole_masses_by_direction_mₑ": {"in the ab plane": 8.1, "along c": 36}, "hole_density_of_states_mass_mₑ": 18, "effective_density_of_valence_states_at_300_K_per_cm3": 2e+21, "valence_top_at": "L", "distance_to_the_next_valence_band_eV": 0.22}, "ground_state": {"method": "r²SCAN", "program": "dft", "energy_above_hull_meV_per_atom": 21, "magnetic_order": "none"}, "notes_on_the_results": {"notes": ["Electrons, whose edge lies at a point near k = (0.24, −0.09, 0.37): 14.1 mₑ in the ab plane and 130 along c, with a harmonic mean of 20.0. Their density-of-states mass, with all bands and valleys, is 33.8 mₑ. At the edge's own wavevector, the next band lies 0.06 eV higher. Among the states within 0.1 eV of the edge, that vertical distance falls to zero."], "on_the_method": {"known_error": "We have no test on bands as narrow as its electrons' and holes', whose masses depend strongly on the functional, and whose real carriers often hop as small polarons."}}, "run_times": {"this_property": ["r²SCAN single point with band energies, 2 runs (13 atoms, 75 k-points): 8 s (bands at 1 k-point) and 17 s (bands at 58 k-points) on 4 vCPUs (Intel Xeon).", "r²SCAN single point with band energies, 3 runs (13 atoms, 75 k-points): from 12 s (bands at 300 k-points) to 15 s (bands at 320 k-points) on 16 vCPUs, summing to 41 s.", "BoltzTraP2, band interpolation and Boltzmann transport (13 atoms, 5 bands, 318 irreducible k-points): 4 s on 4 vCPUs (AMD EPYC).", "Together these used 13 vCPU-minutes."]}}